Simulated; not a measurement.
{"formula": "Na2ScInSi4O12", "space_group": "C2", "property": "relaxed structure and formation energy", "method": {"name": "r²SCAN", "program": "dft", "known_error": "On oxides and halides in our tests, it missed measured formation enthalpies by 0.07 eV per atom and volumes by 1% on average. Its competing phases and elements may have used any of our builds. Put on one zero, their energies agreed within 0.13 meV per atom in nine of ten, but about one magnetic run in fifty ended in another state."}, "notes": ["A learned potential took the relaxation's first steps, and DFT finished it. No distortion of lower symmetry was looked for, except any that an order of spins or orbitals brings, so the crystal may be unstable against one.", "The hull is built from a list of measured and predicted phases of these elements, in the same method. Most of those were relaxed by a learned potential and then loosely by DFT, which in a few left the potential's cell as it was.", "In our tests the cohesive energies of 22 transition metals missed by 0.4 eV per atom on average, and a compound carries its elements' errors in proportion.", "A label such as Na1 counts that element's sites, in the structure's order.", "Our list of phases has no other structure of this formula, so none was compared.", "The relaxed crystal is itself among the listed phases, one from the Materials Project.", "The gap in r²SCAN is typically 20 to 30% too narrow, by our tests."], "structure": {"cell": {"a": 9.902, "b": 9.09, "c": 5.367, "beta": 107.36}, "sites": [["Na", "2a", 0, 0, 0], ["Na", "2b", 0, 0.3958, 0.5], ["Sc", "2a", 0, 0.5921, 0], ["In", "2b", 0, 0.8019, 0.5], ["Si", "4c", 0.2086, 0.1119, 0.5027], ["Si", "4c", 0.2081, 0.2856, 0.0015], ["O", "4c", 0.119, 0.6176, 0.3952], ["O", "4c", 0.12, 0.7777, 0.9053], ["O", "4c", 0.1386, 0.4453, 0.9386], ["O", "4c", 0.1442, 0.9516, 0.4319], ["O", "4c", 0.149, 0.1897, 0.7276], ["O", "4c", 0.1514, 0.2083, 0.2297]], "relaxed_in": "r²SCAN", "before_relaxation": {"source": "a calculated one from the Materials Project", "space_group": "C2", "cell": {"a": 10.025, "b": 9.207, "c": 5.422, "beta": 107.29}, "sites": [["Na", "2a", 0, 0, 0], ["Na", "2b", 0, 0.3936, 0.5], ["Sc", "2a", 0, 0.5885, 0], ["In", "2b", 0, 0.8013, 0.5], ["Si", "4c", 0.209, 0.1113, 0.5048], ["Si", "4c", 0.2089, 0.2842, 0.0042], ["O", "4c", 0.1188, 0.6165, 0.3937], ["O", "4c", 0.1195, 0.775, 0.9039], ["O", "4c", 0.1387, 0.443, 0.9396], ["O", "4c", 0.1436, 0.9523, 0.4334], ["O", "4c", 0.1503, 0.1882, 0.7312], ["O", "4c", 0.1515, 0.2077, 0.232]]}}, "values": {"formation_energy_eV_per_atom": -2.898, "energy_above_hull_meV_per_atom": 2, "cohesive_energy_eV_per_atom": 5.96, "band_gap_eV": 5.23, "gap_is_direct": false, "least_direct_gap_eV": 5.24, "density_g_per_cm3": 3.67, "volume_Å3_per_atom": 11.53, "magnetic_order": "none", "dimensions_of_bonding": 3, "is_polar": true, "nearest_neighbours_Å": {"Si–O": 1.59, "Sc–O": 2.01, "In–O": 2.08, "Na–O": 2.37}, "neighbours": {"Na1 and Na2": "8 O (6 at 2.37 to 2.50 and 2 at 2.92 to 2.93 Å) [more O from 3.47 Å]", "Sc": "6 O (2 at 2.01, 2 at 2.11 and 2 at 2.21 Å) [ScO₆ octahedron, angles 80 to 97°]", "In": "6 O (2 at 2.08, 2 at 2.16 and 2 at 2.22 Å) [InO₆ octahedron, angles 81 to 98°]", "Si1 and Si2": "4 O at 1.59 to 1.66 Å [SiO₄ tetrahedron, angles 105 to 117°]", "O1 and O2": "1 Si at 1.63 Å, 1 Sc at 2.11 to 2.21 Å, 1 In at 2.16 to 2.22 Å and 1 Na at 2.47 to 2.48 Å", "O3": "1 Si at 1.60 Å, 1 Sc at 2.01 Å (Si–O–Sc 147°) and 1 Na at 2.39 Å", "O4": "1 Si at 1.59 Å, 1 In at 2.08 Å (Si–O–In 144°) and 1 Na at 2.37 Å", "O5 and O6": "2 Si at 1.65 to 1.66 Å (140 to 141° apart) and 2 Na (1 at 2.47 to 2.50 and 1 at 2.92 to 2.93 Å)"}, "shortest_distances_of_other_pairs_Å": {"Na–Si": 3.03, "Si–Si": 3.11, "Na–Sc": 3.22, "Na–In": 3.23, "Sc–In": 3.29, "Sc–Si": 3.3, "In–Si": 3.3}, "lowest_mixture_of_other_formulas": [{"formula": "NaInSi2O6", "space_group": "C2/c", "share_of_atoms": 0.5, "formation_energy_eV_per_atom": -2.638, "structure_is_from": "the Materials Project"}, {"formula": "NaScSi2O6", "space_group": "C2/c", "share_of_atoms": 0.5, "formation_energy_eV_per_atom": -3.161, "structure_is_from": "the Materials Project"}], "energy_above_that_mixture_meV_per_atom": 2}, "notes_on_the_results": {"notes": ["Through its 8 O, Na1 shares edges with 2 Na, 1 Sc, 2 In and 4 Si, and corners with 4 Si. Through its 8 O, Na2 shares edges with 2 Na, 2 Sc, 1 In and 4 Si, and corners with 4 Si. Through its 6 O, Sc shares edges with 3 Na and 2 In, and corners with 6 Si. Through its 6 O, In shares edges with 3 Na and 2 Sc, and corners with 6 Si. Through its 4 O, Si1 shares edges with 2 Na, and corners with 2 Na, 1 Sc, 2 In and 2 Si (Si–O–Si 140 to 141°). Through its 4 O, Si2 shares edges with 2 Na, and corners with 2 Na, 2 Sc, 1 In and 2 Si (Si–O–Si 140 to 141°).", "The formation energy is relative to bcc Na, hcp Sc (ferromagnetic in r²SCAN, unlike the real metal; the moments lower that metal by about 40 meV per Sc atom), tetragonal In, diamond Si and O₂ molecules.", "No moments survive from a start with parallel spins.", "The band gap is indirect, from a point near k = (0, 0.58, 0) to Γ. The least direct gap lies at Γ. Here k is in the reciprocal axes of the conventional cell."]}, "run_times": {"relaxation_and_ground_state": ["The learned potential PET-MAD, first guess at the structure, which DFT may not use (20 atoms): 17 s on 4 vCPUs (AMD EPYC).", "r²SCAN single point (20 atoms, 45 k-points, spin-polarised): 28 s on 4 vCPUs (Intel Xeon).", "r²SCAN single point (20 atoms, 168 k-points): 17 s on 16 vCPUs (Intel Xeon).", "r²SCAN relaxation (20 atoms, 45 k-points, 5 steps): 22 s on 16 vCPUs (Intel Xeon).", "r²SCAN single point with band energies (20 atoms, 45 k-points, bands at 97 k-points): 12 s on 16 vCPUs (AMD EPYC).", "r²SCAN single point with band energies (20 atoms, 45 k-points, bands at 14 k-points): 23 s on 4 vCPUs (Intel Xeon).", "Together these used 18 vCPU-minutes."]}}